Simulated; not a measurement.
{"formula": "Cs4SnO4", "space_group": "P2_1/c", "property": "Mössbauer parameters", "of": {"nucleus": "119Sn"}, "method": {"name": "r²SCAN+rVV10", "program": "dft", "known_error": "In our tests its isomer shifts missed 27 measured ones by 0.12 mm/s on average, and its splittings were typically a quarter off, and too large for tin(II)."}, "notes": ["The parameters are for atoms at rest. Velocities are for the γ ray of 23.87 keV. The splitting has the sign of eQVzz, for the excited level's tabulated quadrupole moment Q of −132 mb (Stone, IAEA, INDC(NDS)-0833, 2021).", "The isomer shift is against CaSnO₃ or SnO₂, from the density at the nucleus by a straight line that is fitted to the measured shifts of 27 sites. How well it ranks similar crystals hasn't been tested.", "Spin–orbit coupling is left out, which can move the gradients at and beside Sn. In our tests it moved some heavy elements' by next to nothing, and Bi's in Bi₂Se₃ by over half.", "Where the asymmetry is near 1, the signs and Vzz's axis say little.", "The remaining notes are on the crystal's structure and ground state.", "The gap in r²SCAN+rVV10 is typically 20 to 30% too narrow, by our tests."], "values": {"sites": {"Sn": {"isomer_shift_mm_per_s": 0.66, "quadrupole_splitting_mm_per_s": 0.18, "Vzz_1e21_V_per_m2": 1.93, "asymmetry": 0.99}}}, "structure": {"cell": {"a": 11.756, "b": 7.211, "c": 11.526, "beta": 111.82}, "sites": [["Cs", "4e", 0.068, 0.078, 0.2108], ["Cs", "4e", 0.1549, 0.6171, 0.0744], ["Cs", "4e", 0.3753, 0.6722, 0.8933], ["Cs", "4e", 0.4184, 0.1767, 0.7869], ["Sn", "4e", 0.2387, 0.1208, 0.9885], ["O", "4e", 0.0812, 0.2251, 0.9802], ["O", "4e", 0.2068, 0.5171, 0.3315], ["O", "4e", 0.3166, 0.5368, 0.6379], ["O", "4e", 0.3508, 0.1692, 0.5005]], "relaxed_in": "r²SCAN+rVV10", "starting_structure": "a measured one from the Crystallography Open Database"}, "ground_state": {"method": "r²SCAN+rVV10", "program": "dft", "energy_above_hull_meV_per_atom": 0, "magnetic_order": "none"}, "notes_on_the_results": {"notes": ["At Sn the asymmetry is so near 1 that the quadrupole splitting and Vzz have no sign.", "By Löwdin's projections, Sn's valence shell holds 0.87 s and 1.58 p electrons, of which the p orbital along the axis of Vzz holds 0.53 electrons, and the two across it 0.53 each on average. These counts move charge from anions to cations, so they compare only between sites with like neighbours, and to about 0.03 electron. In our tests an imbalance of under 0.2 electron followed the gradient poorly. In a few test crystals an s electron was worth about +3.6 mm/s of shift, and a p electron −0.4.", "The remaining notes are on the crystal's structure and ground state.", "An estimate puts this formula's other structure higher. It rests on a stored DFT result in the DFT code's r²SCAN, shifted by a fit to the scale of the DFT code's r²SCAN+rVV10. Only the shift depends on a structure that a learned potential relaxed."]}, "run_times": {"this_property": ["r²SCAN+rVV10 single point with electric field gradients (36 atoms, 48 k-points): 25 s on 16 vCPUs (AMD EPYC).", "r²SCAN+rVV10 single point (36 atoms, 48 k-points): 41 s on 16 vCPUs (AMD EPYC).", "Together these used 18 vCPU-minutes."]}}